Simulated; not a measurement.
{"layers_of": "chd", "formula": "C6H8", "series": "Only the coverage changes.", "abbreviations": {"chd": "1,3-cyclohexadiene, C6H8"}, "face": "Ru(0001)", "about": "Part of a network of reactions for the thermal atomic layer deposition of Ru on itself. The slab was cut from the crystal at rev-vdW-DF2's lattice (a = 2.711, c = 4.276 Å), and is 6.4 Å thick, with its lowest 50% of atoms held. In rev-vdW-DF2's tests of this slab with Cl, CO and an adatom, a finer k-mesh than the energies' moved an energy of adsorption by up to 0.01 eV (0.5%), a wider cell (where the site was the same) by 0.01 eV (0.6%), and more held layers by 0.07 eV (3.3%), where the percentages are of those energies' mean size.", "method": "Plane-wave PAW DFT in our DFT code. rev-vdW-DF2 made the structures and vibrations, from starts that learned potentials proposed, and r²SCAN+rVV10, optB88-vdW and RPBE are single points on those structures. optB88-vdW is close kin to rev-vdW-DF2, so their agreement shows little. RPBE has no dispersion, so it binds large fragments too weakly, to the slab and to each other. A star marks what is adsorbed. Energies are electronic, with no zero-point energy unless they say so. PET-MAD ran with D3 dispersion. The slab is Ru100, with its lowest 50 atoms held, in a cell of 1.59 nm² by 25 Å, with a dipole correction. Its k-mesh is 2×2 shifted for structures and 3×3 shifted for energies, which are extrapolated from a Gaussian smearing of 0.2 eV. Each energy had a search for lower electronic states. rev-vdW-DF2's also tested for a magnet, and the other methods have spin only where it found one. Each layer is the lowest that was found with every copy whole and touching the slab, and with no atom of the slab over about 1.8 Å from its site. It has to repeat with the cell, so an order that doesn't fit is missed. Copies may not come within bonding distance, of about 1.25 single bonds, except by metal, Si or B atoms, or as bare P. Nothing here tests a layer against breaking up, or against a compound of the film. The cell holds only a few copies, and some counts can't pack evenly in it. So where the binding jumps, and by how much, depends on the cell as well as on the ligand. ", "known_errors": ["Against 9 binding energies of H, O and small molecules on Ru, Rh and Ir, derived from measurements, the mean absolute error was 0.33 eV (29% of the mean size) in rev-vdW-DF2, 0.49 (43%) in r²SCAN+rVV10, 0.33 (29%) in optB88-vdW and 0.29 (25%) in RPBE. In rev-vdW-DF2, all of them were too strong. RPBE's error is mostly that of NH₃ and two alkanes, which it binds too weakly or not at all. In rev-vdW-DF2, 7 differences between them of over 0.2 eV (0.61 on average) were 25% off, and 100% had the right sign. So rev-vdW-DF2 missed our pass mark (0.2 eV and 25%, with differences under 50% off and 85% right in sign). Trends between faces are barely tested. No measured case had a halogen, a precursor or a large ligand, or was on Mo or a compound.", "Against the 7 densest layers seen in vacuum on Ru and Rh, the mean absolute error was 0.10 of a layer (17% of the mean size) in rev-vdW-DF2, 0.14 (23%) in r²SCAN+rVV10, 0.10 (17%) in optB88-vdW and 0.08 (14%) in RPBE. Ours end where one more molecule binds by under 30 kT, partly at assumed temperatures, and Cl's and Br's were 56% and 31% too dense in rev-vdW-DF2, though slow sticking may limit the measured ones. Against 2 measured falls of binding with coverage on Ru, the mean absolute error was 0.18 eV (41% of the mean size) in rev-vdW-DF2, 0.15 (34%) in r²SCAN+rVV10, 0.18 (40%) in optB88-vdW and 0.07 (16%) in RPBE. So rev-vdW-DF2 met our pass mark (20% in the layers, and 0.2 eV and 50% in the falls). No measured case was of a large ligand, or on Mo or a compound.", "For 42 random fragments and faces, a search twice as long from another seed differed by 0.010 eV a copy on average over 216 counts (4% of their mean change with coverage), and 0.24 at worst, where no atom of the slab had moved by over 0.8 Å. Where one had, it was 0.037 eV a copy on average over 69 counts (11% of their mean change with coverage), and 0.23 at worst.", "In 54 random cases with no spin in the narrower cells, VASP's r²SCAN+rVV10 gave the changes in a copy's mean energy with coverage within 0.011 eV of this program's on average (2.4% of their mean size), and 0.05 eV at worst."], "search": "At each count the learned potential PET-MAD began 64 to 96 relaxations, of ordered and random arrangements and of changes to the lowest. Another learned potential also ranked the lowest, with short anneals. DFT relaxed up to 5 of each count, and a lower one may exist.", "reaction": "chd(g) → chd*", "how_to_read": "A further copy's energy is the mean for those added since the row before. Structures have z from the clean slab's highest atom, and leave out H. Distances between copies leave out H.", "clean_face_in_rev-vdW-DF2": {"sides_Å": [[13.55, 0.0], [-6.78, 11.74]], "repeats_of_its_smallest_cell": 25, "work_function_eV": 5.29, "highest_atoms_Å": "Ru 0.00 1.57 -2.07; Ru -1.36 3.91 -2.07; Ru -2.71 6.26 -2.07; Ru -4.07 8.61 -2.07; Ru -5.42 10.96 -2.07; Ru 2.71 1.57 -2.07; Ru 1.35 3.91 -2.07; Ru 0.00 6.26 -2.07; Ru -1.36 8.61 -2.07; Ru -2.71 10.96 -2.07; Ru 5.42 1.57 -2.07; Ru 4.06 3.91 -2.07; Ru 2.71 6.26 -2.07; Ru 1.35 8.61 -2.07; Ru 0.00 10.96 -2.07; Ru 8.13 1.57 -2.07; Ru 6.78 3.91 -2.07; Ru 5.42 6.26 -2.07; Ru 4.06 8.61 -2.07; Ru 2.71 10.96 -2.07; Ru 10.84 1.57 -2.07; Ru 9.49 3.91 -2.07; Ru 8.13 6.26 -2.07; Ru 6.77 8.61 -2.07; Ru 5.42 10.96 -2.07; Ru 1.35 0.78 0.00; Ru 0.00 3.13 0.00; Ru -1.36 5.48 0.00; Ru -2.71 7.83 0.00; Ru -4.07 10.17 0.00; Ru 4.06 0.78 0.00; Ru 2.71 3.13 0.00; Ru 1.35 5.48 0.00; Ru 0.00 7.83 0.00; Ru -1.36 10.17 0.00; Ru 6.78 0.78 0.00; Ru 5.42 3.13 0.00; Ru 4.06 5.48 0.00; Ru 2.71 7.83 0.00; Ru 1.35 10.17 0.00; Ru 9.49 0.78 0.00; Ru 8.13 3.13 0.00; Ru 6.78 5.48 0.00; Ru 5.42 7.83 0.00; Ru 4.06 10.17 0.00; Ru 12.20 0.78 0.00; Ru 10.84 3.13 0.00; Ru 9.49 5.48 0.00; Ru 8.13 7.83 0.00; Ru 6.78 10.17 0.00"}, "layers": [{"copies": 1, "per_nm²": 0.6, "each_further_copy_eV": {"rev-vdW-DF2": -2.52, "r²SCAN+rVV10": -2.92, "optB88-vdW": -2.33, "RPBE": -0.75, "range": "2.17 eV, 102% of their mean size (0.59 eV without RPBE)", "signs": "agree"}, "in_rev-vdW-DF2": {"copies_by_their_bonds": {"C to 1 Ru (×3); C to 2 Ru; H to 1 Ru": 1}, "bonds_to_the_slab_Å": {"C–Ru": "2.16 to 2.46", "H–Ru": "1.87"}, "mean_bader_charge_e": -0.28, "work_function_eV": 4.56, "largest_move_of_a_slab_atom_Å": 0.13, "structure_Å": "C -0.25 4.60 2.01; C 0.86 5.51 2.20; C 2.19 4.99 2.20; C 2.42 3.54 2.57; C 1.16 2.79 3.02; C -0.08 3.18 2.24"}}, {"copies": 2, "per_nm²": 1.3, "each_further_copy_eV": {"rev-vdW-DF2": -2.23, "r²SCAN+rVV10": -2.6, "optB88-vdW": -2.09, "RPBE": -0.46, "range": "2.14 eV, 116% of their mean size (0.51 eV without RPBE)", "signs": "agree"}, "mean_of_all_copies_eV": {"rev-vdW-DF2": -2.37, "r²SCAN+rVV10": -2.76, "optB88-vdW": -2.21, "RPBE": -0.6}, "in_rev-vdW-DF2": {"copies_by_their_bonds": {"C to 1 Ru (×3); C to 2 Ru; H to 1 Ru": 2}, "bonds_to_the_slab_Å": {"C–Ru": "2.17 to 2.46", "H–Ru": "1.90"}, "to_the_nearest_other_copy_Å": "4.28", "mean_bader_charge_e": -0.35, "work_function_eV": 4.05, "largest_move_of_a_slab_atom_Å": 0.14, "structure_Å": "C -2.48 4.50 2.02; C -3.83 4.98 2.20; C -4.08 6.39 2.22; C -2.95 7.33 2.61; C -1.66 6.63 3.05; C -1.35 5.38 2.25; C 1.73 -0.54 2.00; C 0.68 -1.54 2.17; C -0.69 -1.13 2.22; C -1.02 0.30 2.62; C 0.19 1.14 3.05; C 1.45 0.85 2.27"}}, {"copies": 3, "per_nm²": 1.9, "each_further_copy_eV": {"rev-vdW-DF2": -2.08, "r²SCAN+rVV10": -2.44, "optB88-vdW": -1.98, "RPBE": -0.25, "range": "2.19 eV, 130% of their mean size (0.46 eV without RPBE)", "signs": "agree"}, "mean_of_all_copies_eV": {"rev-vdW-DF2": -2.27, "r²SCAN+rVV10": -2.65, "optB88-vdW": -2.13, "RPBE": -0.49}, "in_rev-vdW-DF2": {"copies_by_their_bonds": {"C to 1 Ru (×3); C to 2 Ru; H to 1 Ru": 3}, "bonds_to_the_slab_Å": {"C–Ru": "2.17 to 2.45", "H–Ru": "1.93 to 1.95"}, "to_the_nearest_other_copy_Å": "3.77 to 4.23", "mean_bader_charge_e": -0.41, "work_function_eV": 3.68, "largest_move_of_a_slab_atom_Å": 0.15, "structure_Å": "C 0.00 10.49 2.00; C -0.35 11.90 2.17; C 0.69 12.88 2.25; C 2.09 12.45 2.66; C 2.20 10.98 3.09; C 1.34 10.04 2.27; C -2.41 4.47 2.03; C -3.79 4.91 2.19; C -4.08 6.31 2.24; C -2.98 7.28 2.65; C -1.67 6.62 3.08; C -1.32 5.39 2.27; C 1.80 -0.55 1.99; C 0.75 -1.56 2.17; C -0.61 -1.15 2.26; C -0.94 0.28 2.67; C 0.28 1.11 3.10; C 1.52 0.84 2.27"}}, {"copies": 4, "per_nm²": 2.5, "each_further_copy_eV": {"rev-vdW-DF2": -2.04, "r²SCAN+rVV10": -2.27, "optB88-vdW": -1.98, "RPBE": 0.11, "range": "2.38 eV, 149% of their mean size (0.29 eV without RPBE)", "signs": "differ, but only by RPBE's"}, "mean_of_all_copies_eV": {"rev-vdW-DF2": -2.22, "r²SCAN+rVV10": -2.56, "optB88-vdW": -2.09, "RPBE": -0.34}, "in_rev-vdW-DF2": {"copies_by_their_bonds": {"C to 1 Ru (×4)": 3, "C to 1 Ru (×3); C to 2 Ru; H to 1 Ru": 1}, "bonds_to_the_slab_Å": {"C–Ru": "2.15 to 2.45", "H–Ru": "1.92"}, "to_the_nearest_other_copy_Å": "3.41 to 3.77", "mean_bader_charge_e": -0.48, "work_function_eV": 3.67, "largest_move_of_a_slab_atom_Å": 0.15, "structure_Å": "C 5.07 4.46 2.03; C 6.43 4.94 2.20; C 6.66 6.35 2.24; C 5.54 7.29 2.64; C 4.25 6.59 3.07; C 3.95 5.34 2.27; C 0.50 10.97 2.15; C 0.67 12.41 2.10; C 2.09 12.87 2.12; C 2.94 12.07 3.10; C 2.95 10.58 2.77; C 1.62 10.08 2.24; C -2.31 4.98 2.12; C -3.50 5.82 2.09; C -3.21 7.28 2.13; C -2.09 7.64 3.10; C -0.78 6.92 2.77; C -0.99 5.52 2.24; C 2.35 0.16 2.10; C 2.19 -1.28 2.08; C 0.78 -1.75 2.13; C -0.06 -0.95 3.13; C -0.08 0.54 2.81; C 1.23 1.05 2.24"}}, {"copies": 5, "per_nm²": 3.1, "each_further_copy_eV": {"rev-vdW-DF2": 0.77, "r²SCAN+rVV10": 0.6, "optB88-vdW": 0.68, "RPBE": 2.23, "range": "1.63 eV, 152% of their mean size (0.17 eV without RPBE)", "signs": "agree"}, "mean_of_all_copies_eV": {"rev-vdW-DF2": -1.62, "r²SCAN+rVV10": -1.93, "optB88-vdW": -1.54, "RPBE": 0.18}, "in_rev-vdW-DF2": {"copies_by_their_bonds": {"C to 1 Ru (×4)": 1, "C to 1 Ru (×3); C to 2 Ru": 1, "C to 1 Ru (×3); C to 2 Ru; H to 1 Ru": 1, "C to 1 Ru (×2); H to 1 Ru": 1, "C to 1 Ru; C to 2 Ru; H to 1 Ru": 1}, "bonds_to_the_slab_Å": {"C–Ru": "2.15 to 2.45", "H–Ru": "1.89 to 1.96"}, "to_the_nearest_other_copy_Å": "3.13 to 3.29", "mean_bader_charge_e": -0.41, "work_function_eV": 3.46, "largest_move_of_a_slab_atom_Å": 0.17, "structure_Å": "C -2.52 3.68 2.07; C -3.83 4.29 2.13; C -3.99 5.71 2.26; C -2.85 6.55 2.80; C -1.56 5.78 3.04; C -1.38 4.64 2.05; C -0.19 10.53 1.92; C -0.64 11.92 2.08; C 0.31 12.96 2.29; C 1.68 12.60 2.82; C 1.75 11.16 3.33; C 1.13 10.16 2.36; C 4.57 4.25 2.00; C 3.55 3.22 2.18; C 2.17 3.60 2.28; C 1.82 5.03 2.69; C 3.02 5.89 3.10; C 4.26 5.64 2.27; C 5.10 9.75 3.17; C 4.75 10.63 2.07; C 5.12 12.06 2.16; C 6.18 12.40 3.19; C 5.90 11.70 4.53; C 5.59 10.24 4.34; C -5.57 8.59 2.81; C -5.34 9.79 1.97; C -4.22 10.65 2.30; C -3.29 10.14 3.39; C -4.08 9.53 4.55; C -5.04 8.50 4.04"}}, {"copies": 7, "per_nm²": 4.4, "each_further_copy_eV": {"rev-vdW-DF2": 0.53, "r²SCAN+rVV10": 0.29, "optB88-vdW": 0.44, "RPBE": 2.38, "range": "2.09 eV, 230% of their mean size (0.24 eV without RPBE)", "signs": "agree"}, "mean_of_all_copies_eV": {"rev-vdW-DF2": -1.0, "r²SCAN+rVV10": -1.29, "optB88-vdW": -0.97, "RPBE": 0.81}, "in_rev-vdW-DF2": {"copies_by_their_bonds": {"C to 1 Ru; C to 2 Ru; H to 1 Ru": 4, "C to 1 Ru (×2)": 1, "C to 1 Ru; C to 2 Ru": 1, "C to 2 Ru (×2); H to 1 Ru (×2)": 1}, "bonds_to_the_slab_Å": {"C–Ru": "2.15 to 2.45", "H–Ru": "1.83 to 1.97"}, "to_the_nearest_other_copy_Å": "3.01 to 3.29", "mean_bader_charge_e": -0.36, "work_function_eV": 3.41, "largest_move_of_a_slab_atom_Å": 0.21, "structure_Å": "C 0.71 5.14 3.40; C 0.89 5.99 2.22; C 2.21 6.53 1.96; C 3.29 6.13 2.95; C 2.76 6.09 4.39; C 1.54 5.22 4.46; C -2.24 6.11 2.85; C -3.24 6.51 1.85; C -3.87 7.80 2.00; C -3.44 8.66 3.18; C -3.09 7.83 4.42; C -2.18 6.69 4.06; C 10.65 3.19 3.18; C 10.76 2.26 2.04; C 11.88 1.28 2.12; C 13.04 1.82 2.94; C 12.60 2.20 4.35; C 11.43 3.14 4.28; C 6.96 10.54 3.56; C 6.88 9.78 2.32; C 5.62 9.15 1.95; C 4.42 9.53 2.81; C 4.80 9.59 4.30; C 6.03 10.41 4.52; C -4.06 14.13 2.67; C -4.15 12.93 1.82; C -3.30 11.80 2.12; C -2.55 11.83 3.44; C -2.05 13.23 3.80; C -3.12 14.26 3.63; C 7.30 6.00 3.40; C 6.44 5.55 2.30; C 6.39 4.14 1.95; C 7.44 3.29 2.64; C 7.59 3.65 4.12; C 7.82 5.12 4.29; C 1.50 11.66 3.19; C 0.71 11.31 1.99; C 0.03 10.02 1.98; C 0.31 9.10 3.16; C 0.41 9.85 4.50; C 1.33 11.03 4.36"}}, {"copies": 8, "per_nm²": 5.0, "each_further_copy_eV": {"rev-vdW-DF2": 3.47, "r²SCAN+rVV10": 3.35, "optB88-vdW": 3.51, "RPBE": 5.97, "range": "2.62 eV, 64% of their mean size (0.16 eV without RPBE)", "signs": "agree"}, "mean_of_all_copies_eV": {"rev-vdW-DF2": -0.45, "r²SCAN+rVV10": -0.71, "optB88-vdW": -0.41, "RPBE": 1.45}, "in_rev-vdW-DF2": {"copies_by_their_bonds": {"C to 1 Ru; C to 2 Ru; H to 1 Ru": 3, "C to 1 Ru; C to 2 Ru": 1, "C to 2 Ru (×2); H to 1 Ru (×2)": 1, "C to 1 Ru (×2)": 1, "C to 1 Ru; C to 2 Ru; H to 1 Ru (×2)": 1, "C to 1 Ru (×2); H to 1 Ru": 1}, "bonds_to_the_slab_Å": {"C–Ru": "2.15 to 2.52", "H–Ru": "1.83 to 1.99"}, "to_the_nearest_other_copy_Å": "2.98 to 3.05", "mean_bader_charge_e": -0.35, "work_function_eV": 3.28, "largest_move_of_a_slab_atom_Å": 0.3, "structure_Å": "C -4.70 10.66 3.38; C -4.50 9.84 2.18; C -3.26 9.12 2.02; C -2.23 9.55 3.05; C -2.83 9.48 4.47; C -4.01 10.40 4.50; C 9.29 2.71 3.15; C 8.66 2.17 1.93; C 7.21 2.30 1.85; C 6.58 3.21 2.89; C 7.09 2.90 4.30; C 8.59 2.95 4.27; C 4.00 4.81 3.44; C 3.35 5.30 2.23; C 3.43 6.70 1.91; C 4.32 7.55 2.80; C 4.37 7.11 4.27; C 4.44 5.62 4.41; C -1.15 3.77 3.08; C -0.55 4.44 1.93; C -0.22 5.85 2.07; C -0.75 6.53 3.32; C -0.55 5.64 4.56; C -1.08 4.26 4.33; C 5.84 10.10 2.67; C 4.97 11.01 1.90; C 4.79 12.32 2.48; C 5.42 12.56 3.85; C 5.28 11.32 4.73; C 5.93 10.18 4.01; C 1.57 8.61 3.44; C 0.95 9.24 2.26; C 0.71 10.64 2.32; C 1.42 11.35 3.46; C 1.17 10.64 4.79; C 1.57 9.21 4.65; C 4.32 1.29 3.33; C 3.60 1.24 2.07; C 2.26 1.82 1.97; C 1.74 2.55 3.22; C 2.31 2.06 4.57; C 3.74 1.65 4.49; C 9.74 5.71 3.25; C 8.93 5.80 2.05; C 7.73 6.62 2.06; C 7.58 7.40 3.37; C 7.92 6.61 4.63; C 9.29 6.05 4.48"}}], "denser_layers": "The search stopped once further copies bound over 3.5 eV more weakly than a lone one on PET-MAD. Beyond 7 in the cell further copies are unbound against chd(g) in every method, so those rows are forced packings. A real layer may saturate well before that.", "unevenness": "In rev-vdW-DF2 these counts lie above patches of a thinner and a denser layer: 5 (0.16 eV a cell). Either the copies gather into islands, or the cell or the search missed a lower arrangement.", "lower_structures": ["In rev-vdW-DF2, with 8 in the cell, a start in which a copy rose out of contact with the slab ended 2.63 eV a cell lower, so that layer is at best metastable."], "whether_the_methods_agree_on_further_copies": {"margin_eV": 0.05, "on_each_member's_sign": {"agree": 6, "disagree": 1}, "on_each_pair's_order": {"agree": 19, "disagree": 1, "too_close_to_tell": 1}}, "run_times": ["a search for a fragment's layers with the learned potential PET-MAD (226 atoms): 4,389 s on 16 vCPUs (AMD EPYC).", "anneals by molecular dynamics, and relaxations with a learned potential, and not DFT, 7 runs (114 to 212 atoms): 50 to 146 s each on one shared H100.", "relaxations with a learned potential, and not DFT, 7 runs (114 to 212 atoms): 1 to 5 s each on one shared H100.", "rev-vdW-DF2 relaxation of a slab in our DFT code, 30 runs (100 to 212 atoms): 71 to 1,635 s each on 16 vCPUs (AMD EPYC).", "a run of our DFT code that needed more memory (114 atoms): 712 s on 16 vCPUs (AMD EPYC).", "rev-vdW-DF2 single point on a slab in our DFT code, with a search for lower electronic states, 2 runs (114 to 212 atoms): 398 to 404 s each on 32 vCPUs (AMD EPYC).", "r²SCAN+rVV10 single point on a slab in our DFT code, with a search for lower electronic states, 7 runs (100 to 198 atoms): 266 to 523 s each on 16 vCPUs (AMD EPYC).", "optB88-vdW single point on a slab in our DFT code, with a search for lower electronic states, 7 runs (100 to 198 atoms): 78 to 394 s each on 16 vCPUs (AMD EPYC, Intel Xeon).", "RPBE single point on a slab in our DFT code, with a search for lower electronic states, 7 runs (100 to 198 atoms): 54 to 96 s each on 16 vCPUs (AMD EPYC).", "rev-vdW-DF2 single point on a slab in our DFT code, with a search for lower electronic states, 7 runs (100 to 198 atoms): 47 to 1,079 s each on 16 vCPUs (AMD EPYC).", "r²SCAN+rVV10 single point on a slab in our DFT code, with a search for lower electronic states (212 atoms): 192 s on 32 vCPUs (AMD EPYC).", "optB88-vdW single point on a slab in our DFT code, with a search for lower electronic states (212 atoms): 69 s on 32 vCPUs (AMD EPYC).", "RPBE single point on a slab in our DFT code, with a search for lower electronic states (212 atoms): 57 s on 32 vCPUs (AMD EPYC)."]}